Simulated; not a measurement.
{"formula": "LiAc2TcO6", "space_group": "P2_1/c", "property": "effective masses", "method": {"name": "r²SCAN without spin–orbit coupling or phonons, as the bare bands' conductivity masses, averaged over each edge's carriers at 300 K", "program": "The DFT code and BoltzTraP2 26.3.1"}, "notes": ["A carrier's mass is the harmonic mean over directions.", "The distance to the next band is the least at one k-point, among the states within 0.1 eV of the edge.", "The masses are averaged over magnetic domains.", "Spin–orbit coupling on its heavy atoms can change the masses markedly.", "The moments are held in their order, which a real crystal may have lost at 300 K. Another order, even of nearly the same energy, can halve or double a heavy mass.", "The remaining notes are on the crystal's structure and ground state.", "r²SCAN can choose the wrong magnetic order, or give one to a crystal that really has none."], "caution": "Some of these results are doubtful; see the notes after them.", "values": {"electron_mass_mₑ": 6.2, "electron_masses_by_direction_mₑ": {"at 13° from c": 4.6, "along b": 7.3, "at 13° from the normal to the bc plane": 7.9}, "electron_density_of_states_mass_mₑ": 4.9, "effective_density_of_conduction_states_at_300_K_per_cm3": 2.7e+20, "distance_to_the_next_conduction_band_of_its_spin_eV": 0.03, "hole_mass_mₑ": 7.6, "hole_masses_by_direction_mₑ": {"at 13° from c": 5.0, "along b": 8.2, "at 13° from the normal to the bc plane": 14}, "hole_density_of_states_mass_mₑ": 7.1, "effective_density_of_valence_states_at_300_K_per_cm3": 4.8e+20, "distance_to_the_next_valence_band_of_its_spin_eV": 0.0}, "structure": {"cell": {"a": 5.738, "b": 5.644, "c": 9.768, "beta": 126.15}, "sites": [["Li", "2a", 0, 0, 0], ["Ac", "4e", 0.2525, 0.0132, 0.7485], ["Tc", "2d", 0.5, 0, 0.5], ["O", "4e", 0.1984, 0.002, 0.2594], ["O", "4e", 0.2758, 0.7305, 0.035], ["O", "4e", 0.3065, 0.2463, 0.0311]], "relaxed_in": "r²SCAN", "starting_structure": "a calculated one from the Alexandria database"}, "ground_state": {"method": "r²SCAN", "program": "dft", "energy_above_hull_meV_per_atom": 0, "magnetic_order": "antiferromagnetic"}, "notes_on_the_results": {"notes": ["The gap of these bands, 0.27 eV, is well under HSE06's, 1.59, but HSE06 can overstate the gaps of such compounds, so either may be the nearer.", "The real crystal may be a metal, without these band edges.", "The magnetic cell is twice as large as the crystal's primitive cell. That folds the bands, so the next band can be the same one, brought from another wavevector.", "The remaining notes are on the crystal's structure and ground state.", "In its magnetic order, a distortion shifts atoms by up to 0.01 Å, which is averaged out in the structure that is given.", "The ground state's band edges weren't searched for again with spin–orbit coupling, so its gap with that may be too wide.", "Without a U, the gap in r²SCAN of a compound with moments on an open d shell can be several times too narrow."], "on_the_method": {"known_error": "We have no test on magnets or on bands as narrow as its electrons' and holes', whose masses depend strongly on the functional, and whose real carriers often hop as small polarons."}}, "run_times": {"this_property": ["r²SCAN single point with band energies, 5 runs (40 atoms, 180 k-points, spin-polarised): from 3.0 min (bands at 56 k-points) to 6.6 min (bands at 320 k-points) on 16 vCPUs (AMD EPYC), summing to 24 min.", "BoltzTraP2, band interpolation and Boltzmann transport (40 atoms, 12 bands, 553 irreducible k-points): 5 s on 4 vCPUs (AMD EPYC).", "Together these used 6.4 vCPU-hours."]}}